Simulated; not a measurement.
{"formula": "HfRh2Al5", "space_group": "I4/mmm", "property": "relaxed structure and formation energy", "method": {"name": "r²SCAN", "program": "dft", "known_error": "On alloys and other crystals with few anions or none in our tests, it missed measured formation enthalpies by 0.05 eV per atom and volumes by 1.5% on average. Its competing phases and elements may have used any of our builds. Put on one zero, their energies agreed within 0.13 meV per atom in nine of ten, but about one magnetic run in fifty ended in another state."}, "notes": ["A learned potential took the relaxation's first steps, and DFT finished it. No distortion of lower symmetry was looked for, except any that an order of spins or orbitals brings, so the crystal may be unstable against one.", "The values with spin–orbit coupling rest on a further run, with no atom moved. All the others leave it out.", "The hull is built from a list of measured and predicted phases of these elements, in the same method. Most of those were relaxed by a learned potential and then loosely by DFT, which in a few left the potential's cell as it was.", "In our tests the cohesive energies of 22 transition metals missed by 0.4 eV per atom on average, and a compound carries its elements' errors in proportion.", "The states at the Fermi level are averaged over about 0.1 eV.", "A label such as Al1 counts that element's sites, in the structure's order.", "The formation energy is relative to hcp Hf, fcc Rh and fcc Al.", "Our list of phases has no other structure of this formula, so none was compared."], "structure": {"cell": {"a": 4.06, "c": 14.858}, "sites": [["Hf", "2a", 0, 0, 0], ["Rh", "4e", 0, 0, 0.2385], ["Al", "2b", 0, 0, 0.5], ["Al", "8g", 0, 0.5, 0.1441]], "relaxed_in": "r²SCAN", "before_relaxation": {"source": "a calculated one from the Alexandria database", "space_group": "I4/mmm", "cell": {"a": 4.098, "c": 14.883}, "sites": [["Hf", "2a", 0, 0, 0], ["Rh", "4e", 0, 0, 0.2381], ["Al", "2b", 0, 0, 0.5], ["Al", "8g", 0, 0.5, 0.1438]]}}, "values": {"formation_energy_eV_per_atom": -0.778, "energy_above_hull_meV_per_atom": 69, "cohesive_energy_eV_per_atom": 5.18, "band_gap_eV": 0.0, "states_at_fermi_level_per_eV_per_atom": 0.48, "unenhanced_sommerfeld_coefficient_mJ_per_K2_per_mol_of_atoms": 1.14, "density_g_per_cm3": 7.04, "volume_Å3_per_atom": 15.3, "magnetic_order": "none", "formation_energy_with_spin_orbit_eV_per_atom": -0.776, "band_gap_with_spin_orbit_eV": 0.0, "states_at_fermi_level_with_spin_orbit_per_eV_per_atom": 0.47, "dimensions_of_bonding": 3, "is_polar": false, "nearest_neighbours_Å": {"Rh–Al": 2.47, "Hf–Al": 2.87}, "neighbours": {"Hf": "12 Al (4 at 2.87 and 8 at 2.95 Å) [cuboctahedron]", "Rh": "8 Al (4 at 2.47 and 4 at 2.68 Å) and 4 Rh at 2.89 Å [distorted cuboctahedron]", "Al1": "4 Hf at 2.87 Å and 8 Al at 2.95 Å [cuboctahedron]", "Al2": "4 Rh (2 at 2.47 and 2 at 2.68 Å), 6 Al (4 at 2.87 and 2 at 2.95 Å) and 2 Hf at 2.95 Å"}, "shortest_distances_of_other_pairs_Å": {"Hf–Rh": 3.54}, "lowest_mixture_of_other_formulas": [{"formula": "Hf2Rh3Al9", "space_group": "C2/c", "share_of_atoms": 0.875, "formation_energy_eV_per_atom": -0.802, "structure_is_from": "Alexandria"}, {"formula": "RhAl", "space_group": "Pm-3m", "share_of_atoms": 0.125, "formation_energy_eV_per_atom": -1.167, "structure_is_from": "the Materials Project"}], "energy_above_that_mixture_meV_per_atom": 69}, "notes_on_the_results": {"notes": ["No lower state came from starting with parallel or opposed spins."]}, "run_times": {"relaxation_and_ground_state": ["The learned potential PET-MAD, first guess at the structure, which DFT may not use (8 atoms): 16 s on 4 vCPUs (AMD EPYC).", "r²SCAN single point, 8 runs: from 6 s (8 atoms, 243 k-points, light settings) to 25 s (16 atoms, 144 k-points, spin-polarised, light settings) on 4 vCPUs (AMD EPYC), summing to 93 s.", "r²SCAN single point, 2 runs (16 atoms, 144 k-points, spin-polarised, light settings): 10 s each on 16 vCPUs (AMD EPYC).", "r²SCAN relaxation (8 atoms, 400 k-points, 6 steps): 16 s on 4 vCPUs (AMD EPYC).", "r²SCAN single point with band energies (8 atoms, 400 k-points, bands at 172 k-points): 20 s on 4 vCPUs (AMD EPYC).", "r²SCAN single point with density of states (8 atoms, 147 k-points, 1,176-point k-mesh for the density of states): 11 s on 4 vCPUs (AMD EPYC).", "r²SCAN+SOC single point with density of states (8 atoms, 147 k-points, 1,176-point k-mesh for the density of states): 10 s on 16 vCPUs (AMD EPYC).", "Together these used 18 vCPU-minutes."]}}